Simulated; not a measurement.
{"formula": "PrSbTe", "space_group": "P4/nmm", "property": "vacancy", "of": {"defect": "Sb vacancy", "charge": 0}, "method": {"name": "r²SCAN+rVV10 supercell, relaxed in a fixed cell", "program": "our DFT code", "known_error": "In 25 pure metals the vacancy's energy was 0.3 eV from the measured one on average and up to 1.1 eV off; no alloy or metallic compound was checked, and of magnetic compounds only two oxides, whose O vacancies were 0.3 and 0.9 eV too high."}, "notes": ["It is in a supercell of 60 atoms that repeats every 13.7 Å.", "The 4f electrons of Pr are held in the core, so a vacancy's electrons or holes can't change their number here. If they do in the real crystal, the vacancy takes less energy.", "In the compound the chemical potential of Sb is at most its element's, and wherever it is lower, the vacancy costs less by as much.", "The values leave out spin–orbit coupling.", "The remaining notes are on the crystal's structure and ground state.", "Pr is calculated as trivalent, with its 4f electrons held in the core, so their moment and levels are left out. Its PAW file is pslibrary's, regenerated with an added f projector that was set by agreement with VASP.", "The ground state's values with spin–orbit coupling are our DFT code's without it, plus the changes that VASP finds in r²SCAN, since our DFT code can't add it with our PAW files that hold 4f electrons in the core."], "caution": "Some of these results are doubtful; see the notes after them.", "structure": {"origin_choice": 2, "cell": {"a": 4.341, "c": 9.627}, "sites": [["Pr", "2c", 0.25, 0.25, 0.2758], ["Sb", "2a", 0.75, 0.25, 0], ["Te", "2c", 0.25, 0.25, 0.6233]], "relaxed_in": "r²SCAN+rVV10", "starting_structure": "a calculated one from the Materials Project"}, "values": {"formation_energy_with_its_atom_put_in_its_element_eV": 1.06, "the_same_with_no_atom_moved_eV": 1.3, "element_as": "rhombohedral Sb (space group R-3m)", "change_of_net_moment_without_4f_moments_muB": 0.0}, "ground_state": {"method": "r²SCAN+rVV10", "program": "our DFT code", "energy_above_hull_meV_per_atom": 0, "magnetic_order_without_4f_moments": "none"}, "notes_on_the_results": {"notes": ["The energy with no atom moved is rough, since it adds the gain by relaxing as found on the relaxation's coarser k-points.", "Relaxing moves the nearest atoms: 4 Sb by 0.08 Å inwards; 4 Pr by 0.05 Å outwards.", "The final run's finer k-points lowered the vacancy's energy by 0.10 eV, which is included. A learned potential (PET-OMat) gave DFT its first guess, and found no other low minimum by pushing the atoms around this vacancy."]}, "run_times": {"this_property": ["The learned potential PET-OMat, relaxations of a supercell with a vacancy (59 atoms, 1 defect position): 31 s on 16 vCPUs (AMD EPYC).", "Our DFT code, r²SCAN+rVV10 relaxation in a fixed cell, 2 runs (2×2×2 k-mesh, 4 steps): 32 s (60 atoms) and 38 s (59 atoms) on 16 vCPUs (AMD EPYC).", "Our DFT code, r²SCAN+rVV10 single point, 4 runs (59 atoms): from 21 s (2×2×2 k-mesh) to 82 s (2×2×2 k-mesh, spin-polarised) on 16 vCPUs (AMD EPYC), summing to 4.0 min.", "Our DFT code, r²SCAN+rVV10 single point, 2 runs (6 atoms): 6 s (80 k-points) and 9 s (270 k-points) on 4 vCPUs (AMD EPYC).", "Together these used 91 vCPU-minutes.", "Its runs, timed or not, include those on the perfect crystal, but not any shared ones behind its element's energy."]}}